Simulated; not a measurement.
{"material": "Ti₂AlC on AlGaN₂(000-1)", "family": "contacts to nitride semiconductors", "design": {"semiconductor": "AlGaN2", "face": "(000-1)", "contact": "Ti2AlC"}, "name": "Ti₂AlC on AlGaN₂(000-1)", "semiconductor": "AlGaN2", "semiconductor_face": "(000-1)", "contact": "Ti2AlC", "contact_structure": "MAX phase", "contact_space_group": "P6_3/mmc", "spin": "none, so any magnetic order is left out", "terminating_element": null, "segregated_element": null, "method": "Periodic cells of alternating semiconductor and contact, each with two interfaces and its own orientation of the contact, which takes the strain. The learned potential PET-MAD chose each cell's endings and arrangement. Our DFT code then relaxed all but the semiconductor's middle in r²SCAN (PAW, 480 eV). A barrier joins r²SCAN's Fermi level to the bulk's HSE06 band edges through the electrostatic potential in that middle, with spin–orbit coupling in the valence edge. It is the named face's, and the interface energy is the mean of that face's and the opposite one's. The interface energy is against the bulk semiconductor and the strained contact, whose strain energy is the learned potential's, at the chemical potentials given, which are in the middle of any range that is left free, and against the pure element for any added atoms. That with no reservoir has each cell at the potentials that favour it least, of those that the two crystals allow with the difference between the two mixed elements held as given. A relaxation has settled once its forces are under 0.12 eV/Å and the next step promises under 0.03 eV, or once they are under 0.35 eV/Å and two steps have gained under 0.03 eV.", "check_against_measurements": {"summary": "This method failed its comparison with measurements on such contacts. Against published electron barriers of 13 contacts on GaN and AlN, it was 1.16 eV off (root mean square), though studies of n-type and p-type layers differ by more than that among themselves. Within one study, the difference between two contacts was 1.00 eV off, which is worse than the 0.42 eV of predicting none. AlGaN₂, BN, most compounds and interface energies are unchecked. That comparison came before the search was made to favour stoichiometric faces, and a rerun of most of its cases was still worse than predicting none. The calculated gaps of GaN and AlN are 3.15 and 5.61 eV, against a measured 3.43 (Liu et al., MRS Proceedings) and 6.02 (Physical Review B 82, 075208, 2010). So these values are this method's, and aren't known to be a real contact's.", "properties": {}}, "notes": ["across this face the ordered alloy is a stack of pure planes, and each face is tried with only three of its four endings, so which parent compound's layer the contact meets, and a surplus of up to a plane, needn't be a preference", "on this polar face the barrier is rough, as the potential's slope in the semiconductor's middle is followed in a straight line to the face", "every interface is clean and at 0 K; the search lets the outer 3 to 4 Å of each crystal mix, which for a reactive metal can take up most or all of the contact, as that may be only 11 Å thick", "the search is short and can miss the lowest arrangement, and the barriers have no image lowering or band bending", "the k-mesh is shifted to leave out the zone's centre, so states at a band's very edge aren't sampled; a negative barrier means that the Fermi level lies in the band, and its size is rough", "VASP supplied the band edges' small steps from the k-mesh to the true extrema, and the spin–orbit shift", "the two mixed elements' chemical potentials differ as the energies of formation of AlN and GaN do, or as nearly as the contact allows", "in choosing the cells, any more or less N than a stoichiometric face has was priced at whichever end of the semiconductor's range of chemical potentials favours it least", "AlGaN₂ is an ordered crystal, which stands for the alloy with equal parts", "the search could add or remove outer atoms, so the element that meets the contact needn't be the one that usually ends this face"], "caution": "Some of these results are doubtful; see the notes after them.", "electron_barrier_eV": -0.02, "hole_barrier_eV": 4.2, "hse06_band_gap_eV": 4.18, "interface_energy_J_per_m2": -3.11, "interface_energy_with_no_reservoir_J_per_m2": -1.39, "values_are": "means over the cells", "cells_without_a_result": 0, "barrier_standard_error_eV": 0.27, "barrier_standard_error_is": "from the 0.27 eV by which such a contact's cells usually scatter", "chemical_potentials_against_the_elements_eV": {"Al": -2.6, "Ga": -0.65, "N": -0.65, "Ti": -0.18, "C": -0.36}, "cells": [{"contact_face": "(0001)", "contact_strains_percent": [3.0, 3.0], "area_angstrom2": 25.7, "formula": "C9Al17Ga12N27Ti20", "electron_barrier_eV": -0.02, "hole_barrier_eV": 4.2, "interface_energy_J_per_m2": -3.11, "rough_electron_barrier_at_the_opposite_face_eV": -0.01, "k_mesh": [6, 6, 1], "largest_force_eV_per_angstrom": 0.074, "relaxation_settled": true, "thickest_mixed_layer_angstrom": 0.6, "contact_atoms": 35, "contact_atoms_over_3.6_angstrom_from_the_semiconductors": 18, "structure_from_the_learned_potential": {"lattice_angstrom": [[4.718, 2.724, 0.0], [-4.718, 2.724, 0.0], [-0.018, -1.821, 39.219]], "species": ["Ti", "Ti", "Ti", "C", "C", "C", "Ti", "Ti", "Ti", "N", "N", "N", "Ti", "Ga", "N", "N", "N", "Ga", "Ga", "Al", "Al", "Al", "N", "N", "N", "Ga", "Ga", "Ga", "N", "N", "N", "Al", "Al", "Al", "N", "N", "N", "Ga", "Ga", "Ga", "N", "N", "N", "Al", "Al", "Al", "N", "N", "N", "Ga", "Ga", "Ga", "N", "N", "N", "Al", "Al", "Ti", "N", "N", "N", "Ti", "Ti", "Ti", "C", "C", "C", "Ti", "Ti", "Ti", "Al", "Al", "Al", "Ti", "Ti", "Ti", "C", "C", "C", "Ti", "Ti", "Ti", "Al", "Al", "Al"], "cartesian_positions_angstrom": [[-1.566, 0.887, -13.488], [-0.011, 3.642, -13.488], [1.598, 0.918, -13.488], [3.153, 1.816, -12.391], [0.007, 1.815, -12.437], [-3.139, 1.816, -12.437], [0.112, 0.06, -11.188], [1.473, 2.784, -11.187], [-1.566, 2.601, -11.188], [-0.01, 3.638, -9.925], [-1.568, 0.888, -9.925], [1.596, 0.916, -9.925], [3.153, 1.815, -9.355], [-3.298, 3.542, -7.925], [4.632, 2.674, -7.3], [1.662, 2.672, -7.297], [-1.572, 2.824, -7.297], [0.157, 3.54, -7.921], [-1.573, 1.087, -7.924], [-1.571, 2.746, -5.359], [-0.018, -0.011, -5.36], [1.594, 2.711, -5.359], [-3.156, 3.623, -4.844], [-1.573, 0.921, -4.844], [0.013, 3.625, -4.844], [-3.145, 3.632, -2.846], [-1.573, 0.908, -2.846], [0.0, 3.632, -2.846], [-1.573, 2.724, -2.178], [0.0, 0.0, -2.178], [1.573, 2.724, -2.178], [-1.573, 2.724, -0.286], [0.0, 0.0, -0.286], [1.573, 2.724, -0.286], [-3.145, 3.632, 0.286], [-1.573, 0.908, 0.286], [0.0, 3.632, 0.286], [-3.145, 3.632, 2.252], [-1.573, 0.908, 2.252], [0.0, 3.632, 2.252], [-1.573, 2.724, 2.919], [0.0, 0.0, 2.919], [1.573, 2.724, 2.919], [-1.572, 2.725, 4.796], [0.001, 0.0, 4.784], [1.574, 2.725, 4.784], [-3.152, 3.636, 5.404], [-1.572, 0.901, 5.404], [0.006, 3.635, 5.404], [1.552, 0.921, 7.326], [0.019, 3.645, 7.326], [3.144, 3.611, 7.327], [-1.573, 2.726, 7.988], [1.571, 2.726, 8.069], [-4.719, 2.726, 8.069], [1.571, 2.726, 9.921], [-0.001, 0.004, 9.921], [-1.572, 2.727, 9.93], [3.144, 3.568, 10.664], [1.515, 0.942, 10.665], [0.055, 3.666, 10.666], [-3.151, 1.816, 12.206], [-1.578, 4.541, 12.207], [-0.004, 1.816, 12.207], [-1.577, 2.724, 13.347], [1.569, 2.724, 13.352], [-0.004, 5.448, 13.352], [-0.007, 3.631, 14.445], [-1.577, 0.911, 14.445], [-3.148, 3.632, 14.444], [-0.008, 1.817, 16.711], [1.564, 4.541, 16.711], [3.137, 1.817, 16.711], [1.562, 0.906, 18.958], [3.135, 3.63, 18.958], [-0.011, 3.63, 18.958], [1.562, 2.722, 20.087], [-1.584, 2.722, 20.086], [4.707, 2.722, 20.087], [-0.011, 1.813, 21.212], [1.561, 4.537, 21.212], [3.134, 1.813, 21.212], [1.558, 0.908, 23.464], [3.133, 3.627, 23.464], [-0.01, 3.632, 23.464]]}, "structure_relaxed_in_r2scan": {"lattice_angstrom": [[4.718, 2.724, 0.0], [-4.718, 2.724, 0.0], [-0.012, -1.816, 39.161]], "species": ["Ti", "Ti", "Ti", "C", "C", "C", "Ti", "Ti", "Ti", "N", "N", "N", "Ti", "Ga", "N", "N", "N", "Ga", "Ga", "Al", "Al", "Al", "N", "N", "N", "Ga", "Ga", "Ga", "N", "N", "N", "Al", "Al", "Al", "N", "N", "N", "Ga", "Ga", "Ga", "N", "N", "N", "Al", "Al", "Al", "N", "N", "N", "Ga", "Ga", "Ga", "N", "N", "N", "Al", "Al", "Ti", "N", "N", "N", "Ti", "Ti", "Ti", "C", "C", "C", "Ti", "Ti", "Ti", "Al", "Al", "Al", "Ti", "Ti", "Ti", "C", "C", "C", "Ti", "Ti", "Ti", "Al", "Al", "Al"], "cartesian_positions_angstrom": [[-1.57, 0.894, -13.477], [-0.01, 3.64, -13.478], [1.588, 0.916, -13.478], [3.148, 1.813, -12.379], [0.002, 1.814, -12.406], [-3.142, 1.814, -12.406], [0.093, 0.05, -11.186], [1.485, 2.774, -11.186], [-1.57, 2.614, -11.187], [-0.003, 3.635, -9.92], [-1.57, 0.902, -9.918], [1.581, 0.911, -9.92], [3.148, 1.815, -9.343], [-3.318, 3.532, -7.97], [4.626, 2.67, -7.283], [1.669, 2.67, -7.282], [-1.571, 2.834, -7.282], [0.176, 3.531, -7.969], [-1.571, 1.11, -7.969], [-1.571, 2.745, -5.383], [-0.017, -0.01, -5.383], [1.591, 2.713, -5.383], [-3.154, 3.625, -4.811], [-1.573, 0.92, -4.811], [0.012, 3.627, -4.811], [-3.145, 3.632, -2.846], [-1.573, 0.908, -2.846], [0.0, 3.632, -2.846], [-1.573, 2.724, -2.178], [0.0, 0.0, -2.178], [1.573, 2.724, -2.178], [-1.573, 2.724, -0.286], [0.0, 0.0, -0.286], [1.573, 2.724, -0.286], [-3.145, 3.632, 0.286], [-1.573, 0.908, 0.286], [0.0, 3.632, 0.286], [-3.145, 3.632, 2.252], [-1.573, 0.908, 2.252], [0.0, 3.632, 2.252], [-1.573, 2.724, 2.919], [0.0, 0.0, 2.919], [1.573, 2.724, 2.919], [-1.574, 2.724, 4.823], [-0.001, -0.0, 4.811], [1.571, 2.724, 4.811], [-3.153, 3.635, 5.392], [-1.574, 0.9, 5.392], [0.005, 3.635, 5.392], [1.563, 0.912, 7.357], [0.003, 3.636, 7.357], [3.142, 3.624, 7.357], [-1.576, 2.724, 7.974], [1.569, 2.724, 8.049], [-4.721, 2.724, 8.049], [1.57, 2.723, 9.94], [-0.007, -0.001, 9.94], [-1.578, 2.727, 10.012], [3.14, 3.534, 10.644], [1.479, 0.959, 10.646], [0.084, 3.683, 10.646], [-3.164, 1.807, 12.161], [-1.578, 4.55, 12.158], [0.007, 1.807, 12.161], [-1.579, 2.722, 13.303], [1.566, 2.722, 13.321], [-0.005, 5.446, 13.321], [0.002, 3.639, 14.394], [-1.579, 0.896, 14.392], [-3.16, 3.639, 14.394], [-0.009, 1.816, 16.664], [1.567, 4.54, 16.664], [3.138, 1.813, 16.664], [1.565, 0.909, 18.917], [3.137, 3.634, 18.918], [-0.009, 3.633, 18.917], [1.564, 2.723, 20.048], [-1.581, 2.723, 20.049], [4.71, 2.723, 20.048], [-0.008, 1.815, 21.172], [1.564, 4.539, 21.172], [3.137, 1.815, 21.171], [1.562, 0.914, 23.43], [3.136, 3.636, 23.429], [-0.007, 3.638, 23.43]]}}], "notes_on_the_results": {"notes": ["in cell 1 one or more of the contact's atoms have at least four N neighbours, as in their nitride, which the mixed layer's thickness can miss; the barrier is that of this reacted interface", "at electron barriers under 0.21 eV the Fermi level is inside r²SCAN's own conduction band, whose electrons may hold the barrier up", "a negative interface energy may mean that the two crystals gain by reacting, or may come from where a free chemical potential was put in its range. The barrier is that of the arrangements found, and another search could give a different one", "the search could add or remove atoms at the chemical potentials given, as if from a reservoir, and the interface energy includes what that gained; had the two crystals been their only source, with pure elements left over or the alloy's proportions shifted, the same cells would give −1.39 J/m², or less if those elements reacted in turn"]}, "run_times": ["structure search with the learned potential PET-MAD, 2 runs (85 to 240 atoms): 351 to 1,309 s each on 16 vCPUs (AMD EPYC, Intel Xeon).", "r²SCAN relaxation in our DFT code (85 atoms): 93 s on 16 vCPUs (AMD EPYC).", "r²SCAN single point in our DFT code (85 atoms): 156 s on 16 vCPUs (AMD EPYC)."]}